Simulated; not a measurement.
{"property": "core-level binding energies and their shifts (XPS)", "surface": "hydroxylated wurtzite ZnO(0001), with 5.6 bridging OH per nm²", "species": "Cl2 (chlorine), after a reaction on the surface. It is split into Cl (bonded to the surface's Zn) and Cl (bonded to the surface's O and Zn). Within the adsorbate 1 Cl–Cl bond opened. Within the slab 5 Zn–O and 1 O–H bonds opened and 1 O–H bond formed.", "structure_from": "r²SCAN+rVV10 in our DFT code relaxed it, after a search with a learned potential. That search was for the whole adsorbate and met this product on the way, so other products may lie lower, and the barrier to it wasn't calculated. In that functional it lies at -2.29 eV from the clean slab and the free adsorbate.", "series": ["Core levels of the products of the adsorption of chlorinating gases on hydroxylated wurtzite ZnO(0001), with 5.6 bridging OH per nm², changing the gas", "Core levels of the products of the adsorption of Cl2 on hydroxylated (0001) faces of semiconductors, changing the compound", "Core levels of the products of the adsorption of Cl2 on hydroxylated crystalline oxides, changing the oxide"], "slab": "The slab was cut from the bulk crystal, with 4 bilayers, of which the lowest 2 are held. It has one OH for every two top Zn, at places that were sought with the learned potential PET-MAD and ranked in r²SCAN+rVV10. Its back has H on half of the O, which fills its bands. Here its cell has 12 H, 54 O, 48 Zn and 2 Cl in all, on 1.08 nm², which makes 0.92 of the added species per nm². The slab is undoped, so the field of the crystal's spontaneous polarisation isn't screened by carriers.", "definition": "A binding energy is the energy that takes one electron out of that atom's core shell, with the other electrons relaxed and the nuclei held, as in the main line of an X-ray photoelectron spectrum (XPS). It counts from the clean face's vacuum level, with the substrate's own lines held where they are on the clean face, as spectra are aligned in practice. A measured spectrum counts from the sample's Fermi level, and so lies several eV lower, so it's the distances between the lines here, the substrate's included, that compare with one. A shift is this line less the other, so that a positive one is a higher binding energy. Its initial-state part is the change in the depth of the shell's Kohn–Sham level without a hole, and its final-state part is the rest, which is negative where the hole is better screened. Satellites, multiplets and vibrations are left out.", "method": "Plane-wave PAW DFT in VASP 6.6.1, in r²SCAN, HSE06 and PBEsol, all on that one structure, with a cutoff of 450 eV, real-space projectors, Gaussian smearing of 0.05 eV, the Γ point, and the Coulomb kernel cut off across the vacuum. The PAW files are H, O, Zn and Cl_GW. Each energy is the difference of two self-consistent total energies, with and without the hole (ΔSCF). The hole is spherical and has no spin, and the rest of the core is frozen. The runs have no spin. The electron leaves the slab. Our own classical correction turns the thin slab, with a hole in every cell, into a thick solid with one hole. It treats the hole as a charge in a layered dielectric (after Komsa and Pasquarello, Phys. Rev. Lett. 110, 095505, 2013), whose permittivity is the slab's own answer to a field in r²SCAN. With a hole the bands' fillings are held, with few or no empty bands, so VASP's warnings of too few bands and of their order are expected. The energy is minimised until a step gains under 3 meV, or for at most 16 steps (twice, if those still gain over 30), in PBEsol from the ground state's orbitals, and then in each other functional from the last one's. That aims at the state which grows out of the ground state, though where the hole pulls an empty level down, electrons can drift into it. Charges are Bader's, from critic2, and count the hole's own. They're only a rough guide to a shift, since a hole makes its atom's basin swell, and the border between two atoms of one element moves easily. So a species' gain of Bader electrons overstates what the hole draws from the slab, most of all where its atom is bonded to the surface. A bond here is a distance within about 0.4 Å of the sum of two covalent radii.", "scale": "The calculation gives only differences, so each functional is made to match one measured line of each element, which no shift depends on: Cl 2p3/2 at 207.39 eV in HCl gas (as given by Beach, 1985); Zn 2p3/2 at 1021.8 eV from the Fermi level in zinc (as given by the X-Ray Data Booklet), with HSE06 made to match r²SCAN on ZnMe2 gas instead; O 1s at 539.9 eV in H2O gas (as given by Ozaki et al., 2016). ", "known_errors": "Our lab check was on OH, water and small molecules on oxides, half of them on TiO₂. r²SCAN missed 14 measured shifts between two lines of one element in one sample by 0.30 eV on average, or 11% of their mean size (HSE06 by 0.31 eV and PBEsol by 0.29 eV), and by 1.1 at most, and had the right sign in 14 of the 14 of 0.2 eV or more. It missed 4 distances between lines of unlike elements by 0.34 eV on average, or 0.16% (HSE06 by 0.26 eV and PBEsol by 0.53 eV), and by 0.5 at most. That met our own marks. It had no case like this one, with such a species on this sort of substrate, so these values' errors may be larger. The scale of Zn is set in a metallic crystal, and carries over to other materials less well. On such scales r²SCAN's binding energies of gases were off from measurements by -0.1 to +0.1 eV for Sn, -1.2 to -0.3 eV for Ti, -1.1 to -0.3 eV for Cr, +0.3 to +0.4 eV for Fe and +0.2 to +0.9 eV for Co (at most 0.3%), and no other element was tested. A distance between such a line and another element's has that error too, and shifts between like compounds should be surer. On the molecules by which we chose the PAW files, r²SCAN's shifts differed on average from those of all-electron PySCF, whose whole core relaxes, by 0.09 eV for Cl (3%; 7 molecules; 0.03 eV in the final-state part alone), 0.14 eV for Zn (6%; 3 molecules; 0.29 eV in the final-state part alone) and 0.03 eV for O (2%; 8 molecules; 0.05 eV in the final-state part alone). In tests on a few insulators and semiconductors, a line moved by 0.03 eV on average and 0.16 at most with the holes twice as far apart, at the same coverage (21 holes, in PBEsol); by 0.03 eV on average and 0.10 at most with a thicker slab (9 holes, in PBEsol); by 0.01 eV on average and 0.08 at most with a finer k-mesh (15 holes, in PBEsol); by 0.03 eV on average and 0.13 at most with a cutoff of 600 eV and exact projectors (9 holes, in r²SCAN). Between our thin slabs of one compound, the distance of the substrate's own lines from each other varies by up to about 0.4 eV (0.7 in SrTiO₃). No shift of a surface species from a free molecule was checked against measurements, and such a one also has the error of the face's vacuum level. The lines are for this coverage, and include the field of the species in the other cells. In three PBEsol tests outside metals, a quarter of the coverage moved a line by 0.14 to 0.37 eV, or 14 to 27% of the species' change to the vacuum level. A line also depends on its structure: bonds 0.02 Å shorter moved one molecule's Hf 4f by 0.22 eV.", "not_calculated": "The lines of 2 further sorts of atom in or beside the species.", "substrate": {"about": "Its own lines are of a hole on one atom near the clean slab's middle, which is only 5 Å under its outermost atoms, moved by their initial-state shifts to the mean of that element's atoms there.", "doubt": "This polar slab has a field of its own, which tilted the inner levels by about 0.14 eV a bilayer in a PBEsol test of one ending. That lowers the top's lines against the substrate's own by roughly 0.2 eV, which isn't taken out, and can be most of a shift.", "binding_energy_eV": {"Zn 2p3/2": {"r²SCAN": 1024.07, "HSE06": 1024.06, "PBEsol": 1024.09}, "O 1s": {"r²SCAN": 533.28, "HSE06": 533.11, "PBEsol": 533.52}}, "standard_deviation_of_those_atoms'_levels_in_r²SCAN_eV": {"Zn": 0.13, "O": 0.07}, "electronic_permittivity_in_the_slab's_middle_in_r²SCAN": 4.5, "change_of_the_vacuum_level_from_the_clean_face's_in_r²SCAN_eV": 1.53}, "lines": [{"line": "Cl 2p3/2", "atom": "Cl1", "which_is": "Cl, bonded to 2 Zn of the surface", "atoms_like_it_with_itself": 1, "bond_lengths_ang": {"surface Zn": [2.49, 2.5]}, "height_over_the_clean_face's_outermost_heavy_atom_ang": 0.7, "binding_energy_eV": {"r²SCAN": 201.45, "HSE06": 201.39, "PBEsol": 201.54}, "shifts": [{"from": "free Cl2's Cl bonded to Cl", "eV": {"r²SCAN": -6.47, "HSE06": -6.51, "PBEsol": -6.36}, "initial-state_part_in_r²SCAN_eV": -4.15, "final-state_part_in_r²SCAN_eV": -2.32}], "in_r²SCAN": {"bader_charge_without_and_with_the_hole_e": [-0.68, 0.01], "species'_gain_of_bader_electrons_with_the_hole": 0.32, "correction_for_the_hole's_images_already_included_eV": 3.02}}, {"line": "Cl 2p3/2", "atom": "Cl2", "which_is": "Cl, bonded to O and Zn of the surface", "atoms_like_it_with_itself": 1, "bond_lengths_ang": {"surface O": [1.69], "surface Zn": [2.53]}, "hydrogen_bonds": ["accepted from O, 2.52 Å from the H"], "height_over_the_clean_face's_outermost_heavy_atom_ang": 0.9, "rerun": "So r²SCAN and HSE06 were run again from r²SCAN's own ground state, which stops sooner, with less of that transfer, and those are the values here. Where a transfer is real, the first value may be the better one. PBEsol's correction for the images takes the new dipole too. At first r²SCAN gave 203.74 eV.", "doubt": "Its energy was slow to settle, probably as electrons drifted into a level that the hole pulls down. So every functional's value may include some or all of that transfer, and a measured line may be split, or lie higher. ", "binding_energy_eV": {"r²SCAN": 203.93, "HSE06": 204.06, "PBEsol": 203.88}, "shifts": [{"from": "free Cl2's Cl bonded to Cl", "eV": {"r²SCAN": -3.99, "HSE06": -3.84, "PBEsol": -4.03}, "initial-state_part_in_r²SCAN_eV": -1.78, "final-state_part_in_r²SCAN_eV": -2.21}], "in_r²SCAN": {"bader_charge_without_and_with_the_hole_e": [0.1, 0.46], "species'_gain_of_bader_electrons_with_the_hole": 0.56, "correction_for_the_hole's_images_already_included_eV": 3.0}}, {"line": "Zn 2p3/2", "atom": "Zn3", "which_is": "surface Zn bonded to 4 O, and to Cl of the species", "atoms_like_it_with_itself": 2, "bond_lengths_ang": {"O": [1.99, 1.99, 2.02, 2.21], "species Cl": [2.5]}, "height_over_the_clean_face's_outermost_heavy_atom_ang": -1.2, "binding_energy_eV": {"r²SCAN": 1024.28, "HSE06": 1024.29, "PBEsol": 1024.24}, "shifts": [{"from": "the substrate's own line", "eV": {"r²SCAN": 0.21, "HSE06": 0.23, "PBEsol": 0.15}, "initial-state_part_in_r²SCAN_eV": -0.05, "final-state_part_in_r²SCAN_eV": 0.26}], "in_r²SCAN": {"bader_charge_without_and_with_the_hole_e": [1.3, 1.87], "range_of_the_like_atoms'_initial-state_shifts_from_this_one_eV": [0.0, 0.08], "correction_for_the_hole's_images_already_included_eV": 2.83}}, {"line": "O 1s", "atom": "O4", "which_is": "surface O bonded to Zn, and to Cl of the species", "atoms_like_it_with_itself": 1, "bond_lengths_ang": {"Zn": [2.0], "species Cl": [1.69]}, "hydrogen_bonds": ["accepted from O, 1.68 Å from the H"], "height_over_the_clean_face's_outermost_heavy_atom_ang": 0.7, "doubt": "Its energy was slow to settle, probably as electrons drifted into a level that the hole pulls down. So every functional's value may include some or all of that transfer, and a measured line may be split, or lie higher. ", "binding_energy_eV": {"r²SCAN": 534.58, "HSE06": 534.68, "PBEsol": 534.63}, "shifts": [{"from": "the substrate's own line", "eV": {"r²SCAN": 1.31, "HSE06": 1.57, "PBEsol": 1.11}, "initial-state_part_in_r²SCAN_eV": 0.87, "final-state_part_in_r²SCAN_eV": 0.44}], "in_r²SCAN": {"bader_charge_without_and_with_the_hole_e": [-0.83, -0.53], "correction_for_the_hole's_images_already_included_eV": 2.98}}, {"line": "O 1s", "atom": "O5", "which_is": "surface O bonded to 2 H and Zn", "atoms_like_it_with_itself": 1, "bond_lengths_ang": {"H": [1.0, 1.0], "Zn": [2.03]}, "hydrogen_bonds": ["donated to O, 1.68 Å from the H", "donated to Cl, 2.52 Å from the H", "donated to O, 1.68 Å from the H"], "height_over_the_clean_face's_outermost_heavy_atom_ang": 0.6, "binding_energy_eV": {"r²SCAN": 535.77, "HSE06": 535.75, "PBEsol": 535.7}, "shifts": [{"from": "the substrate's own line", "eV": {"r²SCAN": 2.49, "HSE06": 2.63, "PBEsol": 2.17}, "initial-state_part_in_r²SCAN_eV": 0.76, "final-state_part_in_r²SCAN_eV": 1.73}], "in_r²SCAN": {"bader_charge_without_and_with_the_hole_e": [-1.34, -0.85], "correction_for_the_hole's_images_already_included_eV": 3.02}}, {"line": "Zn 2p3/2", "atom": "Zn6", "which_is": "surface Zn bonded to 3 O, and to Cl of the species", "atoms_like_it_with_itself": 1, "bond_lengths_ang": {"O": [1.92, 1.93, 1.95], "species Cl": [2.53]}, "height_over_the_clean_face's_outermost_heavy_atom_ang": -1.4, "binding_energy_eV": {"r²SCAN": 1024.5, "HSE06": 1024.54, "PBEsol": 1024.44}, "shifts": [{"from": "the substrate's own line", "eV": {"r²SCAN": 0.43, "HSE06": 0.48, "PBEsol": 0.35}, "initial-state_part_in_r²SCAN_eV": 0.36, "final-state_part_in_r²SCAN_eV": 0.07}], "in_r²SCAN": {"bader_charge_without_and_with_the_hole_e": [1.25, 1.81], "correction_for_the_hole's_images_already_included_eV": 2.82}}], "agreement_of_the_functionals": {"shifts_whose_sign_they_agree_on": 6, "shifts_whose_sign_they_disagree_on": 0, "their_mean_span": "0.24 eV, or 10% of the shifts' mean size"}, "clean_face's_top_atoms'_binding_energies_in_r²SCAN_eV": ["O bonded to H and 3 Zn, 0.0 Å deep: 534.63", "Zn bonded to 5 O, 1.1 Å deep: 1024.53", "Zn bonded to 4 O, 1.4 Å deep: 1024.38", "O bonded to 4 Zn, 1.7 Å deep: 533.29", "O bonded to 4 Zn, 2.1 Å deep: 533.06"], "structure": {"about": "In Å, with z along the outward normal. The atoms with lines are numbered, and the rest of the species and the slab's nearest atoms follow.", "cell_ang": [[11.174, 0.0, 0.0], [-5.587, 9.677, 0.0], [0.0, 0.0, 22.0]], "atoms": ["Cl1 0.00 0.00 0.00", "Cl2 2.30 -2.16 0.15", "Zn3 1.17 1.17 -1.88", "O4 3.39 -3.43 -0.04", "O5 1.53 -5.33 -0.13", "Zn6 1.15 -1.95 -2.10", "H 2.26 -4.68 0.05", "H 1.95 -6.24 -0.08", "O -0.71 -2.07 -2.56", "O 2.09 -0.38 -2.72", "O 2.10 -3.54 -2.69", "O 1.96 2.80 -2.71", "Zn 3.94 -3.51 -1.96", "O -0.72 1.23 -2.59", "Zn 1.08 -5.11 -2.10", "O 3.05 1.25 -0.72", "Zn -1.62 -0.45 -1.84", "O 2.63 -7.69 -0.56", "H 2.98 1.13 0.23", "H 3.02 -8.27 0.10", "Zn 3.90 -0.13 -1.98", "O 2.07 -6.62 -2.83", "Zn -0.72 -1.97 -4.53", "Zn 3.76 2.91 -1.81", "Zn 2.07 -3.54 -4.65", "O 1.12 -1.93 -5.27", "Zn 2.06 -0.32 -4.66", "O 4.89 -1.81 -2.41", "Zn -0.70 1.27 -4.53", "Zn 1.21 4.47 -2.05"]}, "run_times": ["the ground state of a slab in VASP, in PBEsol and then r²SCAN and then HSE06, with its answer to a field (116 atoms): 1,332 s on 16 vCPUs (AMD EPYC).", "a core hole of a slab in VASP, in PBEsol and then r²SCAN and then HSE06, 6 runs (116 atoms): 1,019 to 2,217 s each on 16 vCPUs (AMD EPYC, Intel Xeon).", "a core hole of a slab in VASP, in r²SCAN and then HSE06 (116 atoms): 1,904 s on 16 vCPUs (Intel Xeon)."]}